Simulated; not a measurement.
{"formula": "Fe5Co6Al", "space_group": "Immm", "property": "Bader charges", "method": {"name": "r²SCAN, with Bader's analysis of the density", "program": "our DFT code", "known_error": "In our tests on over 100 crystals, our DFT code's and VASP's mean charges of an element differed by 0.01 e in the median, and by about 0.3 e at most, in perchlorates, where our DFT code's match a calculation with all the electrons."}, "notes": ["Sites are numbered by element in the order of the structure's list, and are given only where an element's atoms differ by 0.05 e or more.", "A Bader charge is not an oxidation state: in a salt it's usually smaller, and in an alloy it also counts how the atoms share the space.", "Our own script averages the atoms' charges, and gives any maximum of the density on a bond between two like atoms of a non-metal or metalloid to those atoms.", "Electrons between the atoms, as in an electride, count as an atom's unless the density has a maximum there.", "The remaining notes are on the crystal's structure and ground state.", "r²SCAN puts the magnetic metals Cr, Fe and Co too low in energy beside many of their compounds, so one that has been made can seem unstable, most of all where that element is among its competing phases.", "r²SCAN can give a metal moments that are too large, or that the real one lacks, and can choose the wrong order."], "values": {"mean_charges_e": {"Fe": 0.26, "Co": -0.52, "Al": 1.82}, "charges_of_unlike_sites_e": {"Co1": -0.68, "Co2": -0.44}, "mean_basin_volumes_Å3": {"Fe": 10.9, "Co": 12.8, "Al": 5.9}}, "structure": {"cell": {"a": 4.015, "b": 5.678, "c": 12.056}, "sites": [["Fe", "2a", 0, 0, 0], ["Fe", "4i", 0, 0, 0.3353], ["Fe", "4j", 0.5, 0, 0.1671], ["Co", "4h", 0, 0.2561, 0.5], ["Co", "8l", 0, 0.2468, 0.169], ["Al", "2d", 0.5, 0, 0.5]], "relaxed_in": "r²SCAN", "starting_structure": "a calculated one from the Alexandria database"}, "ground_state": {"method": "r²SCAN", "program": "our DFT code", "energy_above_hull_meV_per_atom": 1, "magnetic_order": "ferromagnetic"}, "run_times": {"this_property": ["Our DFT code, r²SCAN single point with Bader charges (12 atoms, 576 k-points, spin-polarised): 38 s on 16 vCPUs (AMD EPYC)."]}}